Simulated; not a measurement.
{"formula": "La4SiO8", "space_group": "Pnma", "property": "point defect", "of": {"defect": "La vacancy", "site": ["La", "4c", 0.2185, 0.25, 0.0275]}, "method": {"name": "HSE06 supercell at one k-point, with the atoms held where r²SCAN left them after a search in PBEsol, and corrected for its size", "program": "VASP 6.6.1, with our DFT code for the band gap and the permittivities, and pydefect 0.10.1 for the correction", "known_error": "This sort of defect wasn't checked systematically, but donors' levels deeper than 0.1 eV were 0.3 eV from measured ones on average, and anion vacancies' 0.5 eV; it binds localised holes less deeply than our study in r²SCAN, by up to 2 eV in the widest gaps."}, "notes": ["VASP then ran HSE06 on six of the defect's structures and on the perfect cell, with the atoms held. Those are the states that were stable in r²SCAN or might become so, and the hybrid hasn't tested any other charge. The valence-band top is the perfect cell's highest level, moved by r²SCAN's step from its k-point to the true top, and the gap of 5.7 eV is HSE06's by our DFT code.", "At a charge of −1 or above, the vacancy's holes can bond the anions around it in many ways. So further starting structures brought those anions together, or moved one towards the empty site. The most promising new structures, if any, were also relaxed in r²SCAN, and count where it finds them clearly lower. A still lower one isn't ruled out. Much of the conduction-band bottom lies on La, whose 4f levels r²SCAN misplaces, so the defect's levels are less sure than usual.", "Each charge's spin was chosen at a k-point that splits degenerate levels, and in PBEsol unless another came close there, so a higher one may be the true one. Only the nearest neighbours are listed, so longer bonds may be left out.", "The remaining notes are on the crystal's structure and ground state.", "The gap in r²SCAN is typically 20 to 30% too narrow, by our tests."], "caution": "Some of these results are doubtful; see the notes after them.", "values": {"host_band_gap_eV": 5.7, "stable_charges": null, "transition_levels": [{"charges": "+1/0", "above_valence_band_eV": 0.98, "below_conduction_band_eV": 4.72}, {"charges": "0/-3", "above_valence_band_eV": null, "below_conduction_band_eV": null}]}, "structure": {"cell": {"a": 18.127, "b": 7.642, "c": 5.795}, "sites": [["La", "4c", 0.0095, 0.25, 0.0124], ["La", "4c", 0.2185, 0.25, 0.0275], ["La", "8d", 0.1053, 0.0085, 0.514], ["Si", "4c", 0.3082, 0.25, 0.4927], ["O", "4c", 0.1166, 0.25, 0.2592], ["O", "4c", 0.1246, 0.25, 0.7688], ["O", "4c", 0.3386, 0.25, 0.7605], ["O", "4c", 0.3764, 0.25, 0.3014], ["O", "8d", 0.0043, 0.5148, 0.26], ["O", "8d", 0.2409, 0.5747, 0.9328]], "relaxed_in": "r²SCAN", "starting_structure": "a guess, made by putting other elements into another crystal's structure, and relaxing or resizing it with learned potentials"}, "ground_state": {"method": "r²SCAN", "program": "our DFT code", "energy_above_hull_meV_per_atom": 0, "magnetic_order": "none"}, "notes_on_the_results": {"notes": ["Charges from +1 to −3 were calculated, in a supercell of 104 atoms whose images lie 9.6 Å apart. There, at one mean-value k-point, away from Γ, VASP relaxed 42 defect structures with PBEsol, and then, with r²SCAN, the best at each charge that the defect held. A relaxation stops, often at its first step in the second functional, once it is predicted to gain under 4 meV more in the first or 8 meV in the second, and that gain is counted. One that runs out of steps may have up to 50 meV left. The size correction (after Kumagai and Oba) uses a static permittivity of 15.2 to 19.7 by axis. Of three sites it is on the one that is lowest at a charge of −3, by 0.69 and 1.47 eV in PBEsol. Its other charges were started only there, and on another site its levels may differ.", "The study in r²SCAN has these doubts. The closed shell at a charge of −1 came out unstable beside a stable open one, from whose structure it wasn't started. So a lower form or spin of it may have been missed, and its energy and levels aren't settled. By this method a hole also traps itself in the perfect crystal, by 0.85 eV, so no more than the rest of its depth binds it to the defect. The hybrid ran only on its structures, so a level beside a charge of −1 isn't settled here either.", "As the Fermi level rises through the gap, the defect's charge seems to go from +1 to 0, then −3. (+1/0) lies 0.98 eV above the valence-band top and 4.72 eV below the conduction-band bottom. (0/−3) isn't settled, and came out 1.60 eV above the valence-band top and 4.10 eV below the conduction-band bottom. It takes more than one electron at once (negative U), and there the charge −1 lies 0.29 eV higher and −2 lies 0.31 eV higher.", "Counting from the valence-band top, the study from r²SCAN's energies, in the same gap, has (+1/0) at 1.02 eV; (0/−2) at 1.46 eV; (−2/−3) at 1.56 eV. That study's energy at a charge of −2 isn't plain r²SCAN's, whose self-interaction tends to spread a carrier. The trapped hole's energy is taken from its orbital, as calculated in the same structure without that carrier. Not all of that study's levels are settled.", "At a charge of −3, its 5 nearest O (at first 2.27 to 2.67 Å away) move about 0.25 Å outwards. At a charge of 0, with one unpaired electron and 96% of the atoms' spin on two O, one O atom nearby moves 1.1 Å towards the site, and then has 1 O at 1.34 Å. At a charge of +1, with two unpaired electrons and 94% of the atoms' spin on two O, one O atom nearby moves 1.0 Å towards the site, and then has 1 O at 1.24 Å, while one other O atom moves 0.9 Å towards the site.", "At a charge of +1, HSE06 leaves a force of 1.9 eV/Å, net of any in the perfect cell, on an atom, so that state might gain up to some tenths of an eV by relaxing. With self-interaction taken out, the study in r²SCAN traps a hole 1.56 eV from the valence-band top, at a charge of −2. Methods can differ by half an eV or more on such a carrier, even on one structure.", "HSE06 often makes so wide a gap too narrow, by a few tenths of an eV or, in the widest, by over 2 eV, so levels may lie further from one edge or both than is given, and one just inside the true gap may be missed."]}, "run_times": {"this_property": ["Our DFT code, r²SCAN single point (52 atoms, 12 k-points): 14 s on 4 vCPUs (AMD EPYC).", "Our DFT code, HSE06 single point with band energies (52 atoms, 8 k-points, bands at 2 k-points): 5.4 min on 32 vCPUs (AMD EPYC).", "Our DFT code, r²SCAN single point with band energies (52 atoms, 30 k-points, bands at 4 k-points): 11 s on 16 vCPUs (AMD EPYC).", "Our DFT code, r²SCAN DFPT Γ-point phonons, permittivity and Born charges with their ground state (52 atoms, 12 k-points, further k-points of its own for the field's response): 3.9 min on 16 vCPUs (Intel Xeon).", "pydefect, finite-size charge corrections, 54 runs: 2 to 5 s each on 4 vCPUs, summing to 2.5 min.", "Its runs, timed or not, include those on the perfect crystal, and the semilocal search for the defect's structures."]}}